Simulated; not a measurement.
{"material": "amorphous Sb₁₃Te₄₉S₃₈", "nominal_atomic_percent": {"S": 38.0, "Sb": 13.0, "Te": 49.0}, "how_its_cells_were_made": "A learned potential (a NEP) cooled 6 melts of about 100 atoms (starting temperature 1200 K) at 0.7 K/ps, under 0.3 GPa, and another, PET-MAD, annealed them. VASP, in r²SCAN+rVV10 without spin, then relaxed each glass's atoms and volume at 0 K. The melts were cooled under a load, which was chosen to bring six trial glasses near their measured densities. So fast a quench leaves more disorder than a real glass has, and the composition may really crystallise or unmix.", "cell": "Number 2 of 6. One cell's values scatter about the glass's.", "atoms_in_the_cell": {"S": 39, "Sb": 14, "Te": 50}, "structure": {"method": "A learned potential's quench, last relaxed in r²SCAN+rVV10 by our DFT code.", "cubic_cell_side_angstrom": 14.851, "positions_angstrom": {"S": [[6.83, 1.4, 11.37], [7.78, 14.08, 7.89], [13.86, 12.81, 5.38], [7.87, 9.17, 10.76], [3.86, 10.0, 10.28], [5.07, 4.35, 8.68], [11.71, 7.93, 2.36], [14.15, 5.28, 2.45], [0.6, 9.97, 0.25], [3.1, 6.5, 11.12], [11.47, 0.51, 8.4], [11.27, 13.35, 7.97], [12.64, 3.27, 14.49], [8.34, 6.7, 7.96], [12.61, 9.82, 6.6], [0.93, 2.33, 1.45], [6.16, 3.63, 14.27], [6.57, 5.32, 11.2], [3.1, 14.26, 1.69], [14.68, 13.28, 1.89], [0.89, 5.17, 8.27], [11.1, 6.84, 14.08], [14.05, 3.28, 6.18], [2.02, 4.36, 4.54], [5.6, 7.82, 5.88], [5.79, 11.89, 1.42], [2.26, 10.8, 3.0], [9.79, 0.39, 13.1], [9.17, 3.85, 13.32], [4.48, 9.24, 13.55], [4.1, 13.15, 8.76], [6.76, 0.29, 0.08], [4.32, 4.47, 6.78], [7.66, 7.07, 14.07], [11.29, 14.06, 3.17], [7.31, 8.9, 5.63], [0.86, 0.91, 4.49], [0.25, 0.19, 7.9], [14.03, 11.91, 10.15]], "Sb": [[5.6, 5.87, 13.42], [3.51, 12.07, 0.61], [2.59, 8.78, 11.95], [1.83, 3.37, 6.81], [12.99, 12.15, 3.23], [0.02, 3.19, 3.69], [0.07, 4.22, 0.25], [5.56, 10.83, 12.02], [1.68, 13.39, 3.53], [5.13, 6.65, 9.67], [13.67, 0.66, 5.9], [7.22, 14.16, 12.72], [9.12, 2.19, 11.47], [9.29, 6.17, 12.44]], "Te": [[13.28, 7.93, 10.03], [9.7, 10.7, 3.44], [2.11, 12.25, 7.42], [8.89, 4.38, 8.69], [9.51, 10.17, 12.33], [4.6, 1.3, 6.18], [8.59, 5.17, 4.64], [6.69, 10.37, 3.68], [0.47, 7.95, 1.67], [5.07, 2.85, 3.0], [9.54, 13.17, 1.65], [8.25, 5.8, 1.93], [12.06, 4.28, 11.2], [4.95, 7.33, 1.8], [13.55, 0.85, 9.63], [3.92, 2.88, 14.71], [1.2, 12.99, 10.86], [4.12, 0.62, 8.93], [14.63, 5.06, 11.5], [4.33, 13.36, 12.86], [7.58, 11.11, 14.44], [2.57, 6.44, 0.66], [0.26, 9.8, 9.34], [0.71, 13.66, 13.53], [11.6, 4.26, 8.39], [3.76, 10.05, 7.1], [9.19, 13.72, 5.94], [10.38, 12.12, 10.06], [0.64, 2.45, 12.37], [9.64, 8.34, 9.06], [10.05, 9.23, 1.1], [3.84, 9.44, 4.3], [12.88, 14.16, 13.3], [11.33, 4.91, 4.53], [13.76, 9.87, 13.41], [12.28, 7.59, 7.36], [7.55, 1.74, 3.4], [7.74, 11.97, 9.03], [11.59, 2.25, 3.63], [14.78, 9.97, 5.32], [2.04, 7.23, 7.79], [11.86, 11.55, 14.49], [11.06, 5.72, 1.47], [12.4, 1.24, 0.87], [0.83, 7.37, 5.25], [5.33, 5.63, 4.09], [7.07, 13.72, 3.9], [9.02, 1.13, 0.6], [4.71, 13.53, 5.38], [3.31, 2.6, 11.95]]}}, "density": {"method": "The volume that VASP's r²SCAN+rVV10 gave after the learned potential's quench.", "known_error": "It was about 4% under the measured density in 32 chalcogenide glasses and films.", "g_per_cm3": 4.73}, "thermal_conductivity": {"method": "Calculated by the harmonic theory of Allen and Feldman, in r²SCAN+rVV10 without spin, by our plane-wave PAW DFT code. That relaxed the cell's atoms again at its volume, to 0.003 eV/Å, and found its force constants by perturbation theory, at 300 eV and Γ. They were interpolated to 4×4×4 wavevectors. The long-ranged forces of the Born charges are left out in this cell, where the filled and empty levels at that k-point, which may be a defect's, lie within 0.5 eV, and the levels there are smeared by 0.05 eV. A mode's diffusivity sums its couplings to the others by the heat flux, and we gave that sum's delta function a Gaussian's standard deviation of 0.34 meV, which is four spacings of the lower half of the modes. The modes have Bose–Einstein statistics, and the structure is frozen at every temperature. Anharmonicity, the long free paths of sound waves, any electrons' heat and a film's interfaces are left out.", "known_error": "It usually reads low, and it failed its check on changes. For about 35 chalcogenide glasses and films at room temperature, it gave a median of about 0.75 of the measured value, and 0.6 to 1.15 for eight in ten. Most bulk selenides read about 0.7, as did Ge₂Sb₂Te₅, the best-measured film, while one laboratory's films and two Te-rich glasses mostly read high. It followed the changes among bulk Ge–Ga–Se glasses, but among like tellurides it did worse than assuming none. Other temperatures are unchecked, and many such glasses soften or crystallise below 600 K.", "cautions": ["Some of these results are doubtful; see the notes after them."], "at_300_k_w_per_m_k": 0.15, "along_x_y_and_z_at_300_k_w_per_m_k": [0.145, 0.156, 0.15], "by_temperature_w_per_m_k": {"100 K": 0.139, "150 K": 0.145, "200 K": 0.148, "250 K": 0.15, "300 K": 0.15, "400 K": 0.151, "500 K": 0.152, "600 K": 0.152}, "notes_on_the_results": {"cautions": ["In this cell, some interpolated modes away from Γ are imaginary, and are left out."]}}, "run_times": ["r²SCAN+rVV10 relaxation, perturbation theory and Allen–Feldman sums in our DFT code (103 atoms): 864 s on 16 vCPUs (AMD EPYC)."]}